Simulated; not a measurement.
{"material": "Hf0.5Zr0.5O2, as a (001) film at -2% biaxial strain", "wanted": "its permittivity, stiffness and piezoelectric constants", "series": ["Hf0.5Zr0.5O2, in a cell of 32 formula units, as a (001) film: the strain changes", "Fluorite oxides, in a cell of 32 formula units, as a (001) film at -2% strain: the host changes", "Hf0.5Zr0.5O2, in a cell of 32 formula units, as a film at -2% strain: the film's plane changes"], "method": "Plane-wave PAW DFT in our DFT code, at 0 K, in a neutral periodic cell of 32 formula units, Hf16Zr16O64, with a smooth cutoff centred at 570 eV (510 in HSE06). Structures were searched with the learned potential PET-MAD, and relaxed on the forces of r²SCAN+rVV10. The cations are in one fixed quasi-random arrangement. The film is a bulk cell with no surfaces, whose plane is held at this strain from the same composition's stress-free polar phase (positive is tensile). It can stretch and shear out of that plane. The other phases are clamped to that plane, each in the lowest of the orientations that fit it best. One that wasn't found may last in an orientation that fits less well. Values in r²SCAN, PBEsol and LDA are each relaxed again in that functional, on its own lattice. Gaps are between the last filled and the first empty level on four k-points that include Γ, after a search for lower electronic states, and HSE06's are on the r²SCAN+rVV10 structures. Optical permittivities and Born charges are by perturbation theory, on k-points that our DFT code refines. The ions' harmonic response, the stiffness and the Berry phases are by finite differences on the k-point (¼, ¼, ¼).", "definitions": "Permittivities are relative and at fixed strain, stiffnesses are at fixed field, and piezoelectric constants are the proper ones. All are those of one domain, with no part from moving walls, hopping defects or a change of phase. Axes 1, 2 and 3 are x, y and z, which lie along or near each cell's a, b and c. In the polar phase a is the long axis, and c points along the polarisation as counted from the fluorite structure. The tetragonal phase has a cell like the fluorite's, and its fourfold axis is that of its largest shift, which is usually a. d33f is along the normal of the film, with the plane across it clamped. A mean is a third of the trace. Stiffnesses are the slopes of the stress in the strained state, and C13 is that of σ3. The effective polar frequency is that at which one vibration with all the Born charges' strength would give the ions' part of the permittivity. The shifts are means along axis 3, for a field or a strain along it, and linearity is tested only there. Coordinations are Hoppe's effective ones.", "known_errors": ["Mean errors of r²SCAN+rVV10 against measurements at room temperature, with marks that were set beforehand: monoclinic and polar fluorites' static permittivity, 17% on 4 values (mark 25%); bulk yttria-stabilised zirconia's static permittivity, 21% on 4 values (mark 20%) and 44% on 1 change with doping, which misses; doped tetragonal and cubic films' static permittivity, 41% on 6 values (mark 25%), which misses; yttria-stabilised zirconia's optical permittivity, 9% on 1 value (mark 10%).", "For HfO2 and its alloys alone, the sizes were off by these amounts: static permittivity −31 to +145% (8 values).", "For ZrO2 and its alloys alone, the sizes were off by these amounts: static permittivity −11 to +27% (6 values); optical permittivity +9% (1 value).", "Laboratories differ by up to about half on these permittivities. Stiffnesses, piezoelectric constants, strained films and uncompensated vacancies weren't checked against measurements.", "Against denser k-meshes, in one or two doped cells, the semilocal permittivities, stiffnesses and e33 moved by 0.2% at most, and the shears' e by under 2%, but the one k-point splits tetragonal HfO2's two equal principal values by up to 6%.", "In 16 polar cells VASP, along our DFT code's patterns of shifts, differed on average by 2.9% in the ions' part of ε33, 3.7% in e33 and 0.6% in C33.", "In 3 doped hafnias, the standard deviation between two or three quasi-random arrangements was 0 to 2% in the monoclinic phase's mean static permittivity, 1 to 5% in the polar one's, 18 to 39% in the tetragonal one's and 7 to 43% in e33.", "In 5 doped zirconias, the standard deviation between two or three quasi-random arrangements was 0 to 1% in the monoclinic phase's mean static permittivity, 1 to 10% in the polar one's, 2 to 7% in the tetragonal one's and 3 to 32% in e33."], "doubts": ["Some of these results are doubtful; see the notes after them."], "phases": {"polar orthorhombic (Pca2₁)": {"mean_static_permittivity": {"r²SCAN+rVV10": 21.3, "r²SCAN": 21.9, "PBEsol": 22.6, "LDA": 21.4}, "static_permittivity_normal_to_the_film": {"r²SCAN+rVV10": 22.9, "r²SCAN": 23.4, "PBEsol": 23.7, "LDA": 22.4}, "static_permittivity_11_22_33": {"r²SCAN+rVV10": [18.7, 22.4, 22.9], "r²SCAN": [19.2, 23.0, 23.4], "PBEsol": [19.8, 24.2, 23.7], "LDA": [18.9, 23.0, 22.4]}, "mean_optical_permittivity": {"r²SCAN+rVV10": 4.91, "r²SCAN": 4.89, "PBEsol": 5.34, "LDA": 5.34}, "e33_C_per_m2": {"r²SCAN+rVV10": -0.9, "r²SCAN": -0.71, "PBEsol": -0.82, "LDA": -1.05}, "e31_C_per_m2": {"r²SCAN+rVV10": -0.9, "r²SCAN": -1.02, "PBEsol": -0.85, "LDA": -0.71}, "e32_C_per_m2": {"r²SCAN+rVV10": -1.71, "r²SCAN": -1.66, "PBEsol": -1.63, "LDA": -1.62}, "e15_C_per_m2": {"r²SCAN+rVV10": -0.05, "r²SCAN": -0.08, "PBEsol": -0.04, "LDA": 0.0}, "e24_C_per_m2": {"r²SCAN+rVV10": 0.81, "r²SCAN": 0.82, "PBEsol": 0.86, "LDA": 0.88}, "d33f_pm_per_V": {"r²SCAN+rVV10": -2.13, "r²SCAN": -1.66, "PBEsol": -2.01, "LDA": -2.47}, "C11_C22_C33_GPa": {"r²SCAN+rVV10": [468, 412, 423], "r²SCAN": [455, 414, 426], "PBEsol": [449, 396, 409], "LDA": [479, 414, 425]}, "C23_C13_C12_GPa": {"r²SCAN+rVV10": [152, 144, 205], "r²SCAN": [152, 138, 197], "PBEsol": [149, 143, 199], "LDA": [158, 158, 218]}, "C44_C55_C66_GPa": {"r²SCAN+rVV10": [97, 107, 154], "r²SCAN": [96, 103, 150], "PBEsol": [90, 100, 146], "LDA": [94, 108, 155]}, "gap_eV": {"r²SCAN+rVV10": 4.58, "r²SCAN": 4.58, "PBEsol": 4.02, "LDA": 4.03, "HSE06": 5.72}, "lattice_constants_A": {"r²SCAN+rVV10": [5.145, 4.939, 5.131], "r²SCAN": [5.161, 4.95, 5.145], "PBEsol": [5.137, 4.934, 5.126], "LDA": [5.094, 4.897, 5.087]}, "what_explains_them_in_r²SCAN+rVV10": {"volume_per_cation_site_A3": 32.6, "density_g_per_cm3": 8.499, "by_element": {"Hf": {"coordination": 6.8, "bond_A": 2.117, "bader_charge_e": 2.73, "mean_born_charge_e": 5.25, "shift_against_O_pm_per_MV_per_cm": 0.68, "shift_against_O_pm_per_percent_of_strain": -0.79}, "Zr": {"coordination": 6.8, "bond_A": 2.129, "bader_charge_e": 2.69, "mean_born_charge_e": 5.34, "shift_against_O_pm_per_MV_per_cm": 0.74, "shift_against_O_pm_per_percent_of_strain": -0.84}, "O": {"coordination": 3.4, "bond_A": 2.121, "bader_charge_e": -1.35, "mean_born_charge_e": -2.65}}, "mean_stress_in_the_plane_GPa": -10.3, "anions'_mean_polar_shift_A": 0.303, "effective_polar_frequency_per_cm": 329, "ions'_part_of_the_permittivity_33": {"linear": 18.0, "between fields of ±1 MV/cm": 18.0}, "with_the_ions_clamped": {"e33_C_per_m2": 0.68, "C33_GPa": 454}, "ions'_part_of_e33_C_per_m2": {"linear": -1.58, "between strains of ±0.5%": -1.58}}}, "tetragonal (P4₂/nmc)": {"orientation": "It has its fourfold axis along the film's normal.", "mean_static_permittivity": {"r²SCAN+rVV10": 57.3, "r²SCAN": 73.5, "PBEsol": 60.5, "LDA": 44.5}, "static_permittivity_normal_to_the_film": {"r²SCAN+rVV10": 17.3, "r²SCAN": 17.2, "PBEsol": 18.5, "LDA": 18.8}, "static_permittivity's_principal_values": {"r²SCAN+rVV10": [17.3, 65.3, 89.3], "r²SCAN": [17.2, 82.7, 120.6], "PBEsol": [18.5, 67.7, 95.4], "LDA": [18.8, 50.2, 64.6]}, "mean_optical_permittivity": {"r²SCAN+rVV10": 4.94, "r²SCAN": 4.91, "PBEsol": 5.39, "LDA": 5.41}, "gap_eV": {"r²SCAN+rVV10": 4.72, "r²SCAN": 4.73, "PBEsol": 4.12, "LDA": 4.09, "HSE06": 5.84}, "lattice_constants_A": {"r²SCAN+rVV10": [5.145, 4.939, 5.209], "r²SCAN": [5.161, 4.95, 5.232], "PBEsol": [5.137, 4.934, 5.192], "LDA": [5.094, 4.897, 5.125]}, "share_of_Hf_and_Zr_with_eight_bonds_of_those_that_vacancies_allow": {"r²SCAN+rVV10": 1.0, "r²SCAN": 1.0, "PBEsol": 1.0, "LDA": 1.0}, "what_explains_them_in_r²SCAN+rVV10": {"volume_per_cation_site_A3": 33.09, "density_g_per_cm3": 8.373, "by_element": {"Hf": {"coordination": 6.5, "bond_A": 2.134, "bader_charge_e": 2.74, "mean_born_charge_e": 5.32, "shift_against_O_pm_per_MV_per_cm": 0.5}, "Zr": {"coordination": 6.6, "bond_A": 2.147, "bader_charge_e": 2.7, "mean_born_charge_e": 5.4, "shift_against_O_pm_per_MV_per_cm": 0.45}, "O": {"coordination": 3.3, "bond_A": 2.141, "bader_charge_e": -1.36, "mean_born_charge_e": -2.68}}, "mean_stress_in_the_plane_GPa": -2.7, "anions'_mean_tetragonal_shift_along_a_b_c_A": [0.01, 0.0, 0.27], "effective_polar_frequency_per_cm": 184, "ions'_part_of_the_permittivity_33": {"linear": 12.7, "between fields of ±1 MV/cm": 12.7}}}, "monoclinic (P2₁/c)": {"orientation": "It has its long axis (when stress-free) along the film's normal and its twofold axis in the film's plane.", "mean_static_permittivity": {"r²SCAN+rVV10": 17.6, "r²SCAN": 18.0, "PBEsol": 18.5, "LDA": 17.6}, "static_permittivity_normal_to_the_film": {"r²SCAN+rVV10": 15.1, "r²SCAN": 15.4, "PBEsol": 15.6, "LDA": 14.9}, "static_permittivity's_principal_values": {"r²SCAN+rVV10": [14.8, 18.5, 19.6], "r²SCAN": [15.0, 19.0, 19.9], "PBEsol": [15.4, 19.4, 20.6], "LDA": [14.7, 18.4, 19.7]}, "mean_optical_permittivity": {"r²SCAN+rVV10": 4.77, "r²SCAN": 4.73, "PBEsol": 5.17, "LDA": 5.18}, "gap_eV": {"r²SCAN+rVV10": 4.4, "r²SCAN": 4.36, "PBEsol": 3.75, "LDA": 3.75, "HSE06": 5.5}, "lattice_constants_A": {"r²SCAN+rVV10": [5.145, 4.939, 5.346], "r²SCAN": [5.161, 4.95, 5.383], "PBEsol": [5.137, 4.934, 5.357], "LDA": [5.094, 4.897, 5.307]}, "what_explains_them_in_r²SCAN+rVV10": {"angles_deg": [82.0, 90.0, 90.0], "volume_per_cation_site_A3": 33.64, "density_g_per_cm3": 8.237, "by_element": {"Hf": {"coordination": 6.7, "bond_A": 2.11, "bader_charge_e": 2.71, "mean_born_charge_e": 5.19, "shift_against_O_pm_per_MV_per_cm": 0.4}, "Zr": {"coordination": 6.7, "bond_A": 2.121, "bader_charge_e": 2.68, "mean_born_charge_e": 5.27, "shift_against_O_pm_per_MV_per_cm": 0.42}, "O": {"coordination": 3.4, "bond_A": 2.115, "bader_charge_e": -1.35, "mean_born_charge_e": -2.62}}, "mean_stress_in_the_plane_GPa": -9.9, "effective_polar_frequency_per_cm": 367, "ions'_part_of_the_permittivity_33": {"linear": 10.5, "between fields of ±1 MV/cm": 10.5}}}}, "changes": {"from": "Hf0.5Zr0.5O2, as a (001) film at 0% biaxial strain", "the polar phase's static permittivity normal to the film": {"r²SCAN+rVV10": -0.9, "r²SCAN": -1.2, "PBEsol": -0.9, "LDA": -0.6, "methods_agree_on_the_sign": "yes"}, "the polar phase's e33, in C/m²": {"r²SCAN+rVV10": 0.62, "r²SCAN": 0.67, "PBEsol": 0.62, "LDA": 0.56, "methods_agree_on_the_sign": "yes"}, "the polar phase's d33 with its plane clamped, in pm/V": {"r²SCAN+rVV10": 1.75, "r²SCAN": 1.83, "PBEsol": 1.82, "LDA": 1.69, "methods_agree_on_the_sign": "yes"}, "the monoclinic phase's static permittivity normal to the film, with its long axis (when stress-free) along the film's normal and its twofold axis in the film's plane": {"r²SCAN+rVV10": -0.3, "r²SCAN": -0.4, "PBEsol": -0.5, "LDA": -0.3, "methods_agree_on_the_sign": "yes"}}, "r²SCAN+rVV10_structure_of_the_polar_phase": {"cell_A": [[10.291, 0.0, 0.0], [0.0, 9.878, 0.0], [-0.008, 0.01, 10.262]], "fractional_positions": {"Hf": "0.9837 0.9900 0.9999; 0.9836 0.9896 0.5001; 0.0170 0.7603 0.2506; 0.9835 0.4900 0.4994; 0.0164 0.2598 0.7496; 0.7333 0.7591 0.5000; 0.7335 0.2599 0.5002; 0.5165 0.7594 0.7495; 0.5163 0.7595 0.2498; 0.4832 0.4902 0.9996; 0.4834 0.4904 0.4998; 0.5164 0.2604 0.7499; 0.2666 0.9895 0.2498; 0.2336 0.7603 0.0003; 0.2336 0.7597 0.4996; 0.2335 0.2593 0.9994", "Zr": "0.0161 0.7595 0.7497; 0.9850 0.4906 0.0003; 0.0166 0.2585 0.2499; 0.7663 0.9912 0.7497; 0.7665 0.9900 0.2510; 0.7336 0.7593 0.0004; 0.7659 0.4905 0.7496; 0.7662 0.4909 0.2507; 0.7343 0.2599 0.0001; 0.4836 0.9904 0.0001; 0.4842 0.9900 0.5004; 0.5157 0.2596 0.2501; 0.2660 0.9906 0.7503; 0.2665 0.4910 0.7499; 0.2662 0.4915 0.2498; 0.2334 0.2590 0.5002", "O": "0.8697 0.8536 0.8752; 0.8805 0.8525 0.6237; 0.8704 0.8510 0.3755; 0.8820 0.8525 0.1253; 0.9363 0.5869 0.8159; 0.8154 0.5870 0.5645; 0.9372 0.5871 0.3160; 0.8145 0.5866 0.0653; 0.8701 0.3522 0.8737; 0.8808 0.3517 0.6240; 0.8692 0.3524 0.3757; 0.8811 0.3528 0.1248; 0.9365 0.0876 0.8169; 0.8146 0.0868 0.5642; 0.9371 0.0857 0.3175; 0.8149 0.0863 0.0662; 0.6186 0.8967 0.8742; 0.6310 0.8953 0.6248; 0.6194 0.8956 0.3751; 0.6302 0.8964 0.1256; 0.6859 0.6635 0.8155; 0.5654 0.6614 0.5672; 0.6861 0.6637 0.3169; 0.5640 0.6618 0.0680; 0.6184 0.3975 0.8748; 0.6302 0.3965 0.6244; 0.6194 0.3972 0.3761; 0.6301 0.3979 0.1245; 0.6855 0.1639 0.8150; 0.5646 0.1628 0.5673; 0.6865 0.1631 0.3177; 0.5649 0.1625 0.0663; 0.3695 0.8512 0.8748; 0.3805 0.8507 0.6246; 0.3692 0.8516 0.3742; 0.3797 0.8516 0.1253; 0.4369 0.5870 0.8166; 0.3150 0.5871 0.5648; 0.4371 0.5871 0.3167; 0.3147 0.5874 0.0645; 0.3699 0.3519 0.8747; 0.3816 0.3527 0.6246; 0.3695 0.3533 0.3748; 0.3808 0.3527 0.1233; 0.4361 0.0873 0.8151; 0.3142 0.0860 0.5653; 0.4361 0.0856 0.3149; 0.3138 0.0871 0.0667; 0.1194 0.8973 0.8760; 0.1307 0.8966 0.6239; 0.1198 0.8978 0.3750; 0.1307 0.8978 0.1252; 0.1861 0.6630 0.8183; 0.0658 0.6617 0.5654; 0.1865 0.6643 0.3164; 0.0652 0.6632 0.0684; 0.1195 0.3961 0.8744; 0.1295 0.3971 0.6246; 0.1189 0.3974 0.3748; 0.1320 0.3958 0.1241; 0.1861 0.1637 0.8161; 0.0641 0.1613 0.5679; 0.1867 0.1621 0.3155; 0.0646 0.1624 0.0644"}}, "notes_on_the_results": {"doubts": ["The methods disagree widely on the tetragonal phase's mean static permittivity: from 44.5 to 73.5."]}, "run_times": ["one phase's search with PET-MAD, and its r²SCAN+rVV10 relaxations in our DFT code, 3 runs (96 atoms): 60 to 85 s each on 4 vCPUs (AMD EPYC).", "one phase's r²SCAN+rVV10 relaxations in our DFT code as a clamped film, with starts and steps from PET-MAD, 3 runs (96 atoms): 82 to 411 s each on 4 vCPUs (AMD EPYC).", "r²SCAN+rVV10 relaxations and responses to fields and strains, for 3 phases, in our DFT code (96 atoms): 4,048 s on 8 vCPUs (AMD EPYC).", "the phases relaxed again in r²SCAN, in our DFT code, with steps from PET-MAD (96 atoms): 215 s on 4 vCPUs (AMD EPYC).", "r²SCAN relaxations and responses to fields and strains, for 3 phases, in our DFT code (96 atoms): 2,313 s on 8 vCPUs (AMD EPYC).", "the phases relaxed again in PBEsol, in our DFT code, with steps from PET-MAD (96 atoms): 163 s on 4 vCPUs (AMD EPYC).", "PBEsol relaxations and responses to fields and strains, for 3 phases, in our DFT code (96 atoms): 1,692 s on 8 vCPUs (AMD EPYC).", "the phases relaxed again in LDA, in our DFT code, with steps from PET-MAD (96 atoms): 192 s on 4 vCPUs (AMD EPYC).", "LDA relaxations and responses to fields and strains, for 3 phases, in our DFT code (96 atoms): 1,590 s on 8 vCPUs (AMD EPYC).", "HSE06 single points in our DFT code, with a search for lower electronic states (96 atoms): 32 s on one H100."]}